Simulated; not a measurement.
{"formula": "Sr2SnO4", "space_group": "Pbam", "property": "lattice thermal conductivity", "of": {"temperature_K": 300}, "method": {"name": "the phonons' Boltzmann equation with three-phonon, four-phonon and isotope scattering, and wave-like tunnelling between branches, on forces from r²SCAN", "program": "The DFT code, phono3py 4.13 and FourPhonon 1.3, with our own scripts for the force constants", "known_error": "In our test of r²SCAN near 300 K on 44 crystals that are bonded in three dimensions, it lay typically 13% above single crystals' measured values and 50% above polycrystals', and one in ten was off by a factor of 2."}, "notes": ["The crystal is taken as perfectly ordered, and any mixing of its elements on one kind of site, as in a solid solution, would usually lower the conductivity, and greatly if their masses differ widely.", "The conductivity is a mean over directions, for the perfect lattice as it is at 0 K, whether or not that survives to this temperature.", "The force constants were fitted to the forces in 100 randomly displaced supercells, with Born charges found by perturbation theory with r²SCAN.", "The strongest bonds set the cubic forces' share, which says little of a loosely held atom.", "The carriers' medians are weighted by the heat that each mode carries, and that of the free path needn't be the product of the other two. These medians follow whichever modes still carry the heat, so more scattering can raise them.", "Branches are counted from the lowest at each wavevector.", "The phonons' mesh has 525 wavevectors, and a listed mode's share of the heat is that of all its equivalent wavevectors together. The modes nearest Γ also stand for the longer waves that the mesh misses, so their shares, and those of the lowest frequencies, depend on the mesh.", "Tunnelling between branches is in the conductivity, and is left out of the shares of the heat and of the medians.", "Wavevectors q are in the reciprocal axes of the conventional cell.", "The values leave out spin–orbit coupling.", "The remaining notes are on the crystal's structure and ground state.", "The gap in r²SCAN is typically 20 to 30% too narrow, by our tests."], "values": {"conductivity_W_per_m_K": 9.0, "conductivity_by_axis_W_per_m_K": {"a": 6.8, "b": 8.2, "c": 12}, "isotopically_pure_conductivity_W_per_m_K": 9.1, "conductivity_in_100_nm_grains_W_per_m_K": 5.5, "conductivity_by_axis_within_one_100_nm_grain_W_per_m_K": {"a": 4.2, "b": 4.7, "c": 7.5}, "frequency_below_which_heat_is_carried_in_100_nm_grains_cm-1": {"50%": 88, "90%": 217}, "percent_of_heat_by_the_lowest_three_branches_in_100_nm_grains": 47, "lattice_thermal_diffusivity_mm2_per_s": 3.9, "isochoric_heat_capacity_MJ_per_m3_K": 2.32, "heat_carriers": {"median_free_path_nm": 54, "median_speed_km_per_s": 3.0, "median_lifetime_ps": 16, "percent_of_heat_capacity_that_carries_half_the_heat": 0.86}, "frequency_below_which_heat_is_carried_cm-1": {"50%": 60, "90%": 169}, "percent_of_heat_by_frequency_cm-1": {"0 to 25": 10, "25 to 50": 28, "50 to 75": 21, "75 to 100": 13, "100 to 125": 8, "125 to 150": 6, "150 to 175": 4, "175 to 200": 2, "200 to 225": 2, "225 to 250": 1, "over 250": 5}, "percent_of_heat_by_branch": {"1": 17, "2": 25, "3": 22, "4": 5, "5": 7, "6": 3, "7 to 42": 21}, "modes_that_carry_the_most_heat": [{"branch": 3, "at": "q = (0, 0, 1/15)", "equivalent_wavevectors": 2, "frequency_cm-1": 40, "speed_km_per_s": 6.0, "lifetime_ps": 70, "percent_of_heat": 3.8}, {"branch": 2, "at": "q = (0, 1/5, 0)", "equivalent_wavevectors": 2, "frequency_cm-1": 22, "speed_km_per_s": 3.3, "lifetime_ps": 200, "percent_of_heat": 3.4}, {"branch": 3, "at": "q = (0, 1/5, 1/15)", "equivalent_wavevectors": 4, "frequency_cm-1": 55, "speed_km_per_s": 5.7, "lifetime_ps": 36, "percent_of_heat": 3.1}, {"branch": 2, "at": "q = (0, 0, 1/15)", "equivalent_wavevectors": 2, "frequency_cm-1": 22, "speed_km_per_s": 3.3, "lifetime_ps": 190, "percent_of_heat": 3.1}, {"branch": 2, "at": "q = (1/7, 1/5, 1/15)", "equivalent_wavevectors": 8, "frequency_cm-1": 44, "speed_km_per_s": 3.5, "lifetime_ps": 44, "percent_of_heat": 2.8}, {"branch": 3, "at": "q = (0, 1/5, 0)", "equivalent_wavevectors": 2, "frequency_cm-1": 35, "speed_km_per_s": 5.3, "lifetime_ps": 58, "percent_of_heat": 2.5}, {"branch": 2, "at": "q = (1/7, 0, 1/15)", "equivalent_wavevectors": 4, "frequency_cm-1": 38, "speed_km_per_s": 3.7, "lifetime_ps": 56, "percent_of_heat": 2.2}, {"branch": 3, "at": "q = (1/7, 0, 0)", "equivalent_wavevectors": 2, "frequency_cm-1": 47, "speed_km_per_s": 5.9, "lifetime_ps": 31, "percent_of_heat": 2.0}], "heat_capacity_weighted_anharmonic_linewidth_percent_of_frequency": 2.1, "cubic_forces_at_classical_thermal_displacements_percent_of_harmonic": 17, "four_phonon_percent_of_heat_carrying_phonons_scattering": 5, "tunnelling_percent_of_conductivity": 3}, "structure": {"cell": {"a": 6.088, "b": 10.101, "c": 3.371}, "sites": [["Sr", "4g", 0.0705, 0.3199, 0], ["Sn", "2b", 0, 0, 0.5], ["O", "4g", 0.2133, 0.0499, 0], ["O", "4h", 0.1289, 0.8154, 0.5]], "relaxed_in": "r²SCAN", "starting_structure": "a calculated one from the Alexandria database"}, "ground_state": {"method": "r²SCAN", "program": "dft", "energy_above_hull_meV_per_atom": 36, "magnetic_order": "none"}, "notes_on_the_results": {"notes": ["The conductivity would be 5% higher without four-phonon scattering, and 1% lower in the relaxation-time approximation.", "Our own correction for the longest sound waves, which phono3py's mesh samples poorly, gives 14% of the conductivity.", "The grains' walls are taken to scatter every phonon. The conductivity in grains includes 0.31 W/(m K) of tunnelling, which was calculated again with the walls' scattering added to the modes' widths. The values by axis within one grain include tunnelling.", "Tunnelling isn't calculated again for the mean values without four-phonon scattering and with one isotope of each element, but is held at 0.30 W/(m K).", "By the fitted force constants, the lowest optical mode at Γ is 92 cm⁻¹, moving the atoms mostly along c, with 92% of its kinetic energy on Sr; and the lowest mode of the waves that double the cell, at q = (0, 1/2, 0), is 54 cm⁻¹, with 51% of its kinetic energy on Sr, 33% on Sn and 16% on O. A mode can be low because its atoms are heavy, so these shares needn't show which atom is held most loosely.", "A separate calculation of its harmonic spectrum, by frozen waves, found no imaginary mode at its own wavevectors.", "The remaining notes are on the crystal's structure and ground state.", "The crystal lies 36 meV per atom above another structure of this formula, one from the Materials Project in space group P4_2/ncm."]}, "run_times": {"this_property": ["Drawing of randomly displaced supercells: 1 s on 4 vCPUs (AMD EPYC).", "r²SCAN single point, 44 runs: from 6 s (70 atoms, 4 k-points) to 17 s (70 atoms, 8 k-points) on 16 vCPUs (AMD EPYC), summing to 7.2 min.", "r²SCAN single point, 60 runs: from 11 s (56 atoms, 2 k-points) to 21 s (42 atoms, 2×2×2 k-mesh) on 4 vCPUs (AMD EPYC), summing to 17 min.", "r²SCAN DFPT permittivity and Born charges with their ground state (14 atoms, 48 k-points, further k-points of its own for the field's response): 15 s on 16 vCPUs (AMD EPYC).", "phono3py and FourPhonon, phonon Boltzmann transport with three-phonon scattering and randomly sampled four-phonon processes, after a fit of force constants to given forces (14 atoms, 525 three-phonon q-points): 3.6 min on 16 vCPUs (AMD EPYC).", "Together these used 4.1 vCPU-hours."]}}